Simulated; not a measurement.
{"fragment": "SiHCl3", "formula": "SiHCl3", "face": "Co(0001)", "about": "Part of a network of reactions for the thermal atomic layer deposition of Co on itself. The slab was cut from the crystal at rev-vdW-DF2's lattice (a = 2.478, c = 4.003 Å), and is 6.0 Å thick, with its lowest 50% of atoms held. It's a magnet in rev-vdW-DF2, with up to 1.7 μB on an atom, and the learned potentials that proposed its structures take no spin. In rev-vdW-DF2's tests of this slab with Cl, CO and an adatom, a finer k-mesh than the energies' moved an energy of adsorption by up to 0.02 eV (1.2%), a wider cell (where the site was the same) by 0.01 eV (0.7%), and more held layers by 0.02 eV (0.9%), where the percentages are of those energies' mean size. r²SCAN+rVV10 makes the clean slab a stronger magnet than rev-vdW-DF2 does (1.80 μB an atom against 1.67), and can stand apart on it: counted from CH₄ and H₂, it puts a C atom 0.67 eV higher, against at most 0.13 on the pure metals without spin.", "method": "Plane-wave PAW DFT. rev-vdW-DF2 made the structures and vibrations, from starts that learned potentials proposed, and r²SCAN+rVV10, optB88-vdW and RPBE are single points on those structures. optB88-vdW is close kin to rev-vdW-DF2, so their agreement shows little, and RPBE has no dispersion, so it binds large fragments too weakly. A star marks what is adsorbed. Each fragment is alone in its cell on a clean face, where a film that grows is crowded and rough. Energies are electronic, with no zero-point energy unless they say so. The slab is Co64, with its lowest 32 atoms held, in a cell of 0.85 nm² by 25 Å, with a dipole correction. Its k-mesh is 2×2 shifted for structures and 3×3 shifted for energies, which are extrapolated from a Gaussian smearing of 0.2 eV. Each energy had a search for lower electronic states. rev-vdW-DF2's also tested for a magnet, and the other methods have spin only where it found one. Free molecules and solids were relaxed in rev-vdW-DF2 too, in cells and meshes of their own, and each method has one cutoff for them and the slab. Atoms count as bonded within 1.22 times the sum of their covalent radii plus 0.1 Å, and hollows of different stacking aren't told apart. Wavenumbers are with the slab held still, so by the reduced mass the stretch of a bond to one of its atoms is too low, by up to about half where that atom is much the lighter.", "search": "The learned potential PET-MAD relaxed 112 starts, which were made by bringing the free molecule down onto the face, so a form that lies behind a barrier isn't among them. It then tried 64 changes to the lowest. Another learned potential relaxed 144 more starts. DFT relaxed 5 of the proposed structures.", "known_errors": ["Against 9 binding energies of H, O and small molecules on Ru, Rh and Ir, derived from measurements, the mean absolute error was 0.33 eV (29% of the mean size) in rev-vdW-DF2, 0.49 (43%) in r²SCAN+rVV10, 0.33 (29%) in optB88-vdW and 0.29 (25%) in RPBE. In rev-vdW-DF2, all of them were too strong. RPBE's error is mostly that of NH₃ and two alkanes, which it binds too weakly or not at all. In rev-vdW-DF2, 7 differences between them of over 0.2 eV (0.61 on average) were 25% off, and 100% had the right sign. So rev-vdW-DF2 missed our pass mark (0.2 eV and 25%, with differences under 50% off and 85% right in sign). Trends between faces are barely tested. No measured case had a halogen, a precursor or a large ligand, or was on Mo or a compound.", "A random 75 early fragments were searched again, about three times as hard and from another seed. In rev-vdW-DF2 that found a state over 0.1 eV lower (3% of a mean formation energy) in 6 of them, by at most 0.8 eV. The larger ones among them had had about 50 to 65 starts on PET-MAD, where later ones have 112."], "first_starts_that_became_something_else_on_PET-MAD": {"SiCl2* + Cl* + H*": 49, "SiCl* + 2 Cl* + H*": 21, "SiCl3* + H*": 2}, "adsorption_energy_eV": {"reaction": "SiHCl3(g) → SiHCl3*", "rev-vdW-DF2": -0.41, "r²SCAN+rVV10": -0.52, "optB88-vdW": -0.53, "RPBE": 0.34, "range": "0.87 eV, 193% of their mean size (0.12 eV without RPBE)", "signs": "differ, but only by RPBE's"}, "formation_energy_eV": {"reaction": "3 HCl(g) + SiH4(g) → SiHCl3* + 3 H2(g)", "rev-vdW-DF2": -2.83, "r²SCAN+rVV10": -3.06, "optB88-vdW": -3.03, "RPBE": -1.81, "range": "1.25 eV, 47% of their mean size (0.23 eV without RPBE)", "signs": "agree"}, "desorption": {"about": "Whole, by detailed balance with an ideal gas, assuming that every collision sticks with no barrier, on 15 sites a nm². It may react sooner. The adsorbate's atoms vibrate harmonically on a rigid slab, with imaginary modes and those under 50 cm⁻¹ raised to that, which understates the entropy of what is loosely bound.", "°C": [200, 300, 400], "rev-vdW-DF2_zero_point_change_on_adsorbing_eV": 0.01, "free_energy_of_adsorption_at_10_Pa_eV": {"rev-vdW-DF2": [0.77, 1.01, 1.24], "r²SCAN+rVV10": [0.66, 0.89, 1.12], "optB88-vdW": [0.65, 0.89, 1.11]}, "log10_rate_constant_per_s": {"rev-vdW-DF2": [12.1, 12.6, 13.0], "r²SCAN+rVV10": [10.9, 11.7, 12.2], "optB88-vdW": [10.8, 11.6, 12.1], "range": [1.3, 1.0, 0.9]}, "unbound_at_this_structure_or_too_weakly_bound_for_a_rate_in": ["RPBE"]}, "in_rev-vdW-DF2": {"bonded": "no bond to the slab", "bonds_to_the_slab_Å": "none, and the nearest contact is 3.28 Å", "own_bonds_Å": {"Cl1–Si2": 2.05, "Si2–H3": 1.48, "Si2–Cl4": 2.05, "Si2–Cl5": 2.05}, "bader_charge_e": -0.04, "bader_charges_e": {"Cl1": -0.74, "Si2": 2.8, "H3": -0.61, "Cl4": -0.74, "Cl5": -0.74}, "work_function_eV": {"clean": 5.21, "with_it": 4.45}, "moment_of_the_cell_μB": {"clean": 106.89, "with_it": 106.86}, "largest_move_of_a_slab_atom_Å": 0.02, "wavenumbers_cm-1": "16 16 17 29 30 36 162 162 232 464 554 556 755 756 2230", "structure_Å": "Cl1 0.00 0.00 3.32; Si2 1.68 -0.97 3.97; H3 1.71 -1.00 5.44; Cl4 3.34 0.00 3.27; Cl5 1.67 -2.89 3.26"}, "doubts": ["Some of these results are doubtful; see the notes after them."], "notes_on_the_results": {"doubts": ["In DFT 1 of its 5 starts didn't stay whole, and the lowest of those became SiCl2* + Cl* + H*, so this minimum may be a high and short-lived one, whose energy is no guide to how strongly the face binds it."]}, "run_times": ["a search for a fragment's poses with the learned potential PET-MAD (69 atoms): 746 s on 16 vCPUs (Intel Xeon).", "relaxations with a learned potential, and not DFT (69 atoms): 17 s on one shared H100.", "rev-vdW-DF2 relaxation of a slab, 6 runs (64 to 69 atoms): 82 to 1,119 s each on 16 vCPUs (AMD EPYC, Intel Xeon).", "rev-vdW-DF2 single point on a slab, with a search for lower electronic states, 3 runs (64 to 69 atoms): 125 to 431 s each on 16 vCPUs (AMD EPYC, Intel Xeon).", "r²SCAN+rVV10 single point on a slab, with a search for lower electronic states, 2 runs (64 to 69 atoms): 292 to 301 s each on 16 vCPUs (AMD EPYC).", "optB88-vdW single point on a slab, with a search for lower electronic states, 2 runs (64 to 69 atoms): 136 to 176 s each on 16 vCPUs (AMD EPYC).", "RPBE single point on a slab, with a search for lower electronic states, 2 runs (64 to 69 atoms): 103 to 389 s each on 16 vCPUs (AMD EPYC, Intel Xeon).", "rev-vdW-DF2 force constants of an adsorbate by finite differences in the DFT code (69 atoms): 1,774 s on 16 vCPUs (Intel Xeon)."]}